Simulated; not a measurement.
{"property": "hyperfine couplings of a paramagnetic defect, as ESR and ENDOR would see them", "host": "rock-salt MgO", "formula": "MgO", "defect": "Ga on a site of Mg next to N on a site of O", "symbol": "Ga_Mg–N_O", "charge": 1, "spin_S": "1/2", "method": "Every coupling is calculated by DFT, and not measured, in the plane-wave PAW program VASP 6.6.1 (a patched build), with the tensors as in Szász, Hornos, Marsman and Gali (Phys. Rev. B 88, 075202). Each is under its method's name: the screened hybrid HSE06; DD-PBE0, an unscreened hybrid with a share of 1/ε∞ = 0.333 of exact exchange (with ε∞ from r²SCAN in our DFT code); the meta-GGA r²SCAN; or the GGA PBEsol. With less exact exchange a trapped carrier tends to spread further. The cell has 160 sites, on r²SCAN's lattice from our DFT code, with the Γ point alone, a cutoff of 405 eV and the PAW files Ga_d_GW, Mg_pv, N and O. The starting structure and the spin came from an earlier search over sites, shapes and spins, in r²SCAN and HSE06 in our DFT code. HSE06 relaxed it at that spin, aiming at forces under 0.05 eV/Å. Each method was then made self-consistent at that one structure and spin, from HSE06's orbitals. The contact term includes VASP's perturbative term for the core's polarisation at N and O, which VASP finds with a GGA's potential in every method. It leaves out the frozen core's polarisation at Ga and Mg. The calculation is scalar-relativistic, with no spin–orbit coupling, and so has no g shift and no orbital term. It has no vibrations either. Nuclear spins, moments and abundances are from EasySpin's table, after Stone (IAEA INDC(NDS)-0658 and 0650).", "lab_check": "For nuclei other than transition-metal guests' own, the method passed its check against 73 measured couplings of 45 centres: HSE06's median error in a coupling's size was 7%, with 65 within 30%. DD-PBE0's was 7%, r²SCAN's 10% and PBEsol's 19%. HSE06's median error in 16 measured quadrupole couplings' sizes was 8%, and 58 of 71 centres had the point group of their source's model. Signs weren't checked, and many of the measured values were read from abstracts or from others' tables. Another 8 measured centres have no finished calculation.", "known_error": "In tests in HSE06 on a few centres, the largest coupling of the atom with the most spin changed by up to 7% in a cell twice as large (5 centres, in SiC, AlN, Si₃N₄ and HfO₂), by up to 3% with a higher cutoff and finer grids (9 centres), and by under 1% when relaxed further (10). In the first two of those tests, weaker couplings changed by up to 11% and 6%. All of those were at the Γ point. For five more centres in smaller cells of InGaZnO₄, In₂O₃ and ZnO, three of them at a mean-value point, the higher cutoff and finer grids changed none by over 4%. In narrower gaps the spin reaches further, and the errors are larger: for Se⁺ in Si, in PBEsol, 512 sites on a mesh changed the nearest Si's coupling by about 20%, and a weaker one by over a factor of two. Each PAW file was tested on a few small radicals or free ions, against all-electron X2C in PySCF in the same functional, with the coupling's operator by our own code. Each isotope below has VASP's error in a for the worst test with s-like spin, and for the worst with pure p or d spin, whose a comes from polarisation alone, where there was such a test. Those errors are percentages of the all-electron HSE06 value, and a positive one lies on the side away from zero. With p or d spin, much of r²SCAN's and PBEsol's difference from HSE06 in a is this error in the core's treatment, so b and the atoms' spins compare the functionals more fairly. The field gradients weren't tested in that way. Quadrupole couplings of B, Zn, Ga, Ge and In may be somewhat off. Searching 61 defects again, with three times the random moves, found a lower state at 7 of their 183 stable charges (4%).", "definitions": "Couplings are for H = S·A·I, with the state's whole spin S, and include the sign of the isotope's magnetic moment. The isotropic part a is the contact term. The axial part b is half of the dipolar principal value of largest size, so an axial tensor has a + 2b along its axis and a − b across it. At g = 2, 28.0 MHz splits a line by 1 mT. Vzz is the electric field gradient's principal value of largest size, and η is |Vxx − Vyy|/|Vzz|. In the methods other than HSE06, b and Vzz are from the principal values whose axes lie nearest to HSE06's. An atom's spin is the net spin, in electrons, of all the space that is nearer to it than to any other atom, so a vacancy's is shared among its neighbours. The parts by angular momentum are those within its PAW sphere, which misses much of a diffuse orbital and can take in some of a neighbour's. Places are in Å from the defect's middle. They and the axes are in the Cartesian frame of the primitive cell below. A small v is a vacancy.", "structure_in_HSE06": {"in_words": "One N lies on a 6-fold site of O, with 1 Ga at 1.99 Å and 5 Mg at 2.17 to 2.22 Å. One Ga lies on a 6-fold site of Mg, with 1 N at 1.99 Å and 5 O at 2.02 to 2.06 Å. Those two atoms are 1.99 Å apart.", "atoms_as_element_x_y_z_spin": ["N 1.00 0.00 0.00 0.79", "Ga -1.00 0.00 0.00 -0.01", "O -3.01 0.00 0.00 0.00", "O -1.02 0.01 -2.06 0.01", "O -1.02 -2.06 0.01 0.01", "O -1.02 0.00 2.06 0.01", "O -1.02 2.06 0.00 0.01", "Mg 1.11 -0.04 2.17 0.01", "Mg 1.11 -2.17 0.04 0.01", "Mg 1.11 2.17 -0.04 0.01", "Mg 1.11 0.04 -2.17 0.01", "Mg 3.22 0.00 0.00 0.00", "O 1.09 -2.07 -2.06 0.05", "O 1.09 2.07 2.07 0.05"]}, "spin_on_all_atoms_by_element": {"HSE06": {"Ga": -0.01, "Mg": 0.06, "N": 0.79, "O": 0.16}, "DD-PBE0": {"Ga": -0.01, "Mg": 0.06, "N": 0.81, "O": 0.14}, "r²SCAN": {"Ga": -0.01, "Mg": 0.05, "N": 0.76, "O": 0.2}, "PBEsol": {"Ga": -0.01, "Mg": 0.05, "N": 0.67, "O": 0.29}}, "isotopes": {"⁶⁹Ga": {"I": "3/2", "γ/2π_MHz/T": 10.248, "Q_barn": 0.171, "natural_abundance_percent": 60.108, "tests_on_radicals": {"with s-like spin": {"all_electron_a_in_HSE06_MHz": 1783, "VASP's_error_percent": {"HSE06": -1, "r²SCAN": -3, "PBEsol": 0}}, "with pure p spin": {"all_electron_a_in_HSE06_MHz": -310, "VASP's_error_percent": {"HSE06": 22, "r²SCAN": 31, "PBEsol": 5}}, "VASP's_error_in_b_in_HSE06_percent": -2}}, "¹⁴N": {"I": "1", "γ/2π_MHz/T": 3.078, "Q_barn": 0.02044, "natural_abundance_percent": 99.632, "tests_on_radicals": {"with s-like spin": {"all_electron_a_in_HSE06_MHz": 127, "VASP's_error_percent": {"HSE06": 2, "r²SCAN": 13, "PBEsol": 5}}, "with pure p spin": {"all_electron_a_in_HSE06_MHz": 26.2, "VASP's_error_percent": {"HSE06": 6, "r²SCAN": 67, "PBEsol": 22}}, "VASP's_error_in_b_in_HSE06_percent": 3}}, "¹⁷O": {"I": "5/2", "γ/2π_MHz/T": -5.774, "Q_barn": -0.0256, "natural_abundance_percent": 0.038, "tests_on_radicals": {"with s-like spin": {"all_electron_a_in_HSE06_MHz": -275, "VASP's_error_percent": {"HSE06": 3, "r²SCAN": 15, "PBEsol": 6}}, "with pure p spin": {"all_electron_a_in_HSE06_MHz": -58.8, "VASP's_error_percent": {"HSE06": 5, "r²SCAN": 69, "PBEsol": 19}}, "VASP's_error_in_b_in_HSE06_percent": 2}}, "²⁵Mg": {"I": "5/2", "γ/2π_MHz/T": -2.608, "Q_barn": 0.199, "natural_abundance_percent": 10.0, "tests_on_radicals": {"with s-like spin": {"all_electron_a_in_HSE06_MHz": -177, "VASP's_error_percent": {"HSE06": 0, "r²SCAN": -6, "PBEsol": 0}}, "VASP's_error_in_b_in_HSE06_percent": 1}}}, "about_the_shells": "No symmetry was imposed on the runs. The approximate point group has those of the crystal's operations that keep the nearby atoms within 0.07 Å (0.2 Å in a flexible network, if its bonds match), and the main spins and their couplings within 15%, in HSE06 or on a mesh if one was run. Spins and tensors are averaged over it, since the supercell and its k-point often have less symmetry than the defect. Where they split like nuclei by more than that, the group found is too low. A shell is the nuclei of one element that lie about as far from the defect's middle and whose principal values match within about 5% of the largest, by symmetry or by chance. Its values are their mean, and its place, neighbours and axis are those of one of them. Only the defect's own atoms, those with the most spin and the most strongly coupled are given, and none that lies nearly as close to the defect's image in the next cell. The values are for one frozen structure, whose spin can be gathered on fewer atoms than ESR finds. A real centre that hops or tunnels between like distortions shows their average, and one on another of the host's sites may differ.", "approximate_point_group": "C2v", "shells": [{"nucleus": "⁶⁹Ga", "count": 1, "role": "the defect's own", "place_Å": "-1.00 0.00 0.00", "from_the_nearest_atom_with_the_most_spin_Å": 1.99, "neighbours": "1 N at 1.99 Å and 5 O at 2.02 to 2.06 Å", "spin_on_each_atom": {"HSE06": -0.006, "DD-PBE0": -0.006, "r²SCAN": -0.007, "PBEsol": -0.005}, "spin_in_its_sphere_in_HSE06": {"s": -0.006, "p": -0.008, "d": 0.002}, "isotropic_a_MHz": {"HSE06": -107, "DD-PBE0": -110, "r²SCAN": -107, "PBEsol": -104}, "axial_b_MHz": {"HSE06": 0.97, "DD-PBE0": 1.11, "r²SCAN": 1.06, "PBEsol": 0.78}, "principal_values_in_HSE06_MHz": [-109, -108, -105], "axis_of_b_in_HSE06": "0.00 0.71 0.71", "quadrupole_coupling_eQVzz/h_MHz": {"HSE06": -23.3, "DD-PBE0": -23.6, "r²SCAN": -23.3, "PBEsol": -23.3}, "η_in_HSE06": 0.08}, {"nucleus": "¹⁴N", "count": 1, "role": "the defect's own and the one with the most spin in HSE06", "place_Å": "1.00 0.00 0.00", "neighbours": "1 Ga at 1.99 Å and 5 Mg at 2.17 to 2.22 Å", "spin_on_each_atom": {"HSE06": 0.786, "DD-PBE0": 0.806, "r²SCAN": 0.759, "PBEsol": 0.67}, "spin_in_its_sphere_in_HSE06": {"s": 0.016, "p": 0.509}, "isotropic_a_MHz": {"HSE06": 14.9, "DD-PBE0": 15.8, "r²SCAN": 37.5, "PBEsol": 13.2}, "core's_part_of_a_in_HSE06_MHz": -35.9, "axial_b_MHz": {"HSE06": 36.1, "DD-PBE0": 36.8, "r²SCAN": 35.5, "PBEsol": 30.7}, "principal_values_in_HSE06_MHz": [87.1, -21.5, -21.1], "axis_of_b_in_HSE06": "0.00 0.71 0.71", "quadrupole_coupling_eQVzz/h_MHz": {"HSE06": 6.15, "DD-PBE0": 6.3, "r²SCAN": 5.91, "PBEsol": 5.09}, "η_in_HSE06": 0.38}, {"nucleus": "¹⁷O", "count": 2, "place_Å": "1.09 -2.07 -2.06", "from_the_nearest_atom_with_the_most_spin_Å": 2.92, "neighbours": "6 Mg at 2.10 to 2.14 Å", "spin_on_each_atom": {"HSE06": 0.048, "DD-PBE0": 0.043, "r²SCAN": 0.055, "PBEsol": 0.071}, "spin_in_its_sphere_in_HSE06": {"s": 0.002, "p": 0.042}, "isotropic_a_MHz": {"HSE06": -11.5, "DD-PBE0": -12.4, "r²SCAN": -13.8, "PBEsol": -7.64}, "core's_part_of_a_in_HSE06_MHz": 6.84, "axial_b_MHz": {"HSE06": -8.37, "DD-PBE0": -7.61, "r²SCAN": -9.6, "PBEsol": -11.4}, "principal_values_in_HSE06_MHz": [-28.2, -3.13, -3.12], "axis_of_b_in_HSE06": "-0.02 0.71 0.71", "quadrupole_coupling_eQVzz/h_MHz": {"HSE06": -0.9, "DD-PBE0": -0.81, "r²SCAN": -1.01, "PBEsol": -1.24}, "η_in_HSE06": 0.32}, {"nucleus": "¹⁷O", "count": 4, "place_Å": "-1.02 -2.06 0.01", "from_the_nearest_atom_with_the_most_spin_Å": 2.88, "neighbours": "1 Ga at 2.06 Å and 5 Mg at 2.11 to 2.18 Å", "spin_on_each_atom": {"HSE06": 0.009, "DD-PBE0": 0.008, "r²SCAN": 0.011, "PBEsol": 0.014}, "spin_in_its_sphere_in_HSE06": {"p": 0.009}, "isotropic_a_MHz": {"HSE06": -0.33, "DD-PBE0": -0.55, "r²SCAN": -0.47, "PBEsol": 0.65}, "core's_part_of_a_in_HSE06_MHz": 1.41, "axial_b_MHz": {"HSE06": -2.11, "DD-PBE0": -1.96, "r²SCAN": -2.36, "PBEsol": -2.72}, "principal_values_in_HSE06_MHz": [-4.56, 1.83, 1.74], "axis_of_b_in_HSE06": "0.75 0.66 -0.08", "quadrupole_coupling_eQVzz/h_MHz": {"HSE06": -2.26, "DD-PBE0": -2.26, "r²SCAN": -2.25, "PBEsol": -2.22}, "η_in_HSE06": 0.05}, {"nucleus": "¹⁷O", "count": 4, "place_Å": "3.19 0.01 -2.10", "from_the_nearest_atom_with_the_most_spin_Å": 3.04, "neighbours": "6 Mg at 2.08 to 2.11 Å", "spin_on_each_atom": {"HSE06": 0.006, "DD-PBE0": 0.005, "r²SCAN": 0.007, "PBEsol": 0.011}, "spin_in_its_sphere_in_HSE06": {"p": 0.006}, "isotropic_a_MHz": {"HSE06": -0.41, "DD-PBE0": -0.52, "r²SCAN": -0.62, "PBEsol": 0.06}, "core's_part_of_a_in_HSE06_MHz": 0.91, "axial_b_MHz": {"HSE06": -1.41, "DD-PBE0": -1.28, "r²SCAN": -1.65, "PBEsol": -2.05}, "principal_values_in_HSE06_MHz": [-3.22, 1.01, 0.98], "axis_of_b_in_HSE06": "0.75 0.04 -0.66", "quadrupole_coupling_eQVzz/h_MHz": {"HSE06": 0.14, "DD-PBE0": 0.14, "r²SCAN": 0.15, "PBEsol": 0.17}, "η_in_HSE06": 0.29}, {"nucleus": "²⁵Mg", "count": 4, "place_Å": "1.11 0.04 -2.17", "from_the_nearest_atom_with_the_most_spin_Å": 2.17, "neighbours": "5 O at 2.04 to 2.13 Å and 1 N at 2.17 Å", "spin_on_each_atom": {"HSE06": 0.015, "DD-PBE0": 0.015, "r²SCAN": 0.013, "PBEsol": 0.012}, "spin_in_its_sphere_in_HSE06": {"p": 0.003, "d": 0.002}, "isotropic_a_MHz": {"HSE06": -0.33, "DD-PBE0": -0.7, "r²SCAN": 0.15, "PBEsol": 0.38}, "axial_b_MHz": {"HSE06": -1.01, "DD-PBE0": -1.04, "r²SCAN": -0.98, "PBEsol": -0.81}, "principal_values_in_HSE06_MHz": [-2.36, 0.69, 0.67], "axis_of_b_in_HSE06": "-0.06 -0.08 1.00", "quadrupole_coupling_eQVzz/h_MHz": {"HSE06": -1.14, "DD-PBE0": -1.21, "r²SCAN": -1.21, "PBEsol": -1.53}, "η_in_HSE06": 0.95}, {"nucleus": "²⁵Mg", "count": 1, "place_Å": "3.22 0.00 0.00", "from_the_nearest_atom_with_the_most_spin_Å": 2.22, "neighbours": "5 O at 2.08 to 2.11 Å and 1 N at 2.22 Å", "spin_on_each_atom": {"HSE06": -0.003, "DD-PBE0": -0.003, "r²SCAN": -0.004, "PBEsol": -0.003}, "spin_in_its_sphere_in_HSE06": {"s": -0.001, "p": -0.001}, "isotropic_a_MHz": {"HSE06": 2.05, "DD-PBE0": 2.1, "r²SCAN": 1.99, "PBEsol": 1.88}, "axial_b_MHz": {"HSE06": -0.19, "DD-PBE0": -0.19, "r²SCAN": -0.14, "PBEsol": -0.17}, "principal_values_in_HSE06_MHz": [2.27, 2.21, 1.67], "axis_of_b_in_HSE06": "1.00 0.00 0.00", "quadrupole_coupling_eQVzz/h_MHz": {"HSE06": 0.82, "DD-PBE0": 0.86, "r²SCAN": 0.59, "PBEsol": 0.38}}, {"nucleus": "¹⁷O", "count": 2, "place_Å": "1.09 -2.13 2.13", "from_the_nearest_atom_with_the_most_spin_Å": 3.01, "neighbours": "6 Mg at 2.08 to 2.12 Å", "spin_on_each_atom": {"HSE06": -0.002, "DD-PBE0": -0.002, "r²SCAN": -0.002, "PBEsol": -0.002}, "spin_in_its_sphere_in_HSE06": {"p": -0.001}, "isotropic_a_MHz": {"HSE06": 1.44, "DD-PBE0": 1.5, "r²SCAN": 1.74, "PBEsol": 1.41}, "core's_part_of_a_in_HSE06_MHz": -0.15, "axial_b_MHz": {"HSE06": -0.12, "DD-PBE0": -0.11, "r²SCAN": -0.07, "PBEsol": -0.12}, "principal_values_in_HSE06_MHz": [1.61, 1.52, 1.2], "axis_of_b_in_HSE06": "0.07 -0.71 0.71", "quadrupole_coupling_eQVzz/h_MHz": {"HSE06": 0.35, "DD-PBE0": 0.34, "r²SCAN": 0.39, "PBEsol": 0.41}, "η_in_HSE06": 0.16}], "agreement_between_methods": {"about": "Each is against HSE06. The overlap is 1 − Σ|s − s′|/Σ(|s| + |s′|) over all atoms, and is 1 where their spins are the same. The counts and the mean are over the shells above that have a principal value of 5 MHz or more in HSE06, and the mean is of the changes' sizes, in the principal value whose axis lies nearest to that of HSE06's largest.", "DD-PBE0": {"overlap_of_the_atoms'_spins": 0.98, "shells_with_the_same_sign_of_a": "3 of 3", "same_strongest_shell": true, "mean_change_in_the_largest_principal_value_percent": 3}, "r²SCAN": {"overlap_of_the_atoms'_spins": 0.96, "shells_with_the_same_sign_of_a": "3 of 3", "same_strongest_shell": true, "mean_change_in_the_largest_principal_value_percent": 14}, "PBEsol": {"overlap_of_the_atoms'_spins": 0.88, "shells_with_the_same_sign_of_a": "3 of 3", "same_strongest_shell": true, "mean_change_in_the_largest_principal_value_percent": 9}}, "host_crystal": {"space_group": "Fm-3m", "primitive_cell_Å": ["2.1019 -2.1019 0.0000", "-2.1019 0.0000 -2.1019", "2.1019 2.1019 0.0000"], "supercell_matrix": [[1, 4, 5], [-1, -2, 3], [3, -2, -1]], "nearest_image_Å": 12.6}, "run_times": ["a rough start in PBEsol or PBEsol+U, an HSE06 relaxation, and the couplings in HSE06 and then in the three other methods, in VASP (160 atoms): 4,054 s on 16 vCPUs (AMD EPYC)."]}